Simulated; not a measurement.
{"formula": "CsYbF3", "space_group": "Pm-3m", "property": "Seebeck coefficient against doping and temperature", "of": {"carriers": "electrons"}, "method": {"name": "Boltzmann equation at a constant relaxation time, on HSE06's bands with spin–orbit coupling, as our own script fitted them to its levels and r²SCAN's", "program": "The DFT code and BoltzTraP2 26.3.1", "known_error": "In our tests on five undoped semimetals at 300 K, it had the wrong sign in two, and missed the measured coefficients by 8 to 79 μV/K, while it gave another, Fe₂VAl, a false gap of about 1 eV. In later tests with the DFT code on ScAs and WSi₂, whose bands overlap by over 1 eV, it had the right signs, and missed their small coefficients by up to 7 μV/K. In our tests on 16 doped crystals with gaps under 1 eV in r²SCAN, it missed 66 measured coefficients by 20 μV/K in the median, and nine in ten by under 70."}, "notes": ["BoltzTraP2 interpolated the bands from 44 k-points that symmetry leaves distinct, and misses further points near the edges by about 10 meV.", "Each mass is that of one parabolic band with as many electrons and the same conductivity or Seebeck coefficient. Those are of the electrons alone, and count the undoped crystal's own among them.", "While one sign of carrier conducts, the coefficient depends on how the relaxation time changes with energy, and not on its length. The second set of values has scattering in proportion to the density of states, which in doped crystals missed measurements by more, nearly always falling short, and sometimes had the wrong sign.", "The highest power factor is sought among the dopings of 10¹⁷ to 10²¹ per cm³ that give the coefficient the carriers' own sign, and leave the Fermi level within 0.5 eV of the gap.", "Doping only moves the Fermi level in the static crystal's bands, which is crude at 10²¹ per cm³. Phonon drag and polarons are left out, and whether the crystal can be so doped or so heated isn't calculated.", "The remaining notes are on the crystal's structure and ground state.", "r²SCAN binds trivalent Yb too weakly, by about 0.6 eV for each Yb atom beyond its usual error, and divalent YbCl₂ by 0.4, in our tests against measurement."], "caution": "Some of these results are doubtful; see the notes after them.", "structure": {"cell": {"a": 4.591}, "sites": [["Cs", "1a", 0, 0, 0], ["Yb", "1b", 0.5, 0.5, 0.5], ["F", "3c", 0, 0.5, 0.5]], "relaxed_in": "r²SCAN", "starting_structure": "a calculated one from the Materials Project"}, "values": {"net_doping_per_cm3": [1e+18, 1e+19, 1e+20, 1e+21], "seebeck_coefficient_microvolt_per_K": {"300 K": [-386, -197, -60, null], "600 K": [-476, -281, -111, null], "900 K": [-516, -333, -151, null]}, "seebeck_coefficient_with_scattering_by_density_of_states_microvolt_per_K": {"300 K": [-337, -156, -39, null], "600 K": [-428, -236, -77, null], "900 K": [-469, -285, -110, null]}, "conductivity_over_relaxation_time_1e18_per_ohm_m_s": {"300 K": [0.064, 0.64, 6.1, null], "600 K": [0.063, 0.62, 6.0, null], "900 K": [0.07, 0.61, 5.9, null]}, "undoped_seebeck_coefficient_microvolt_per_K": {"900 K": -595}, "undoped_seebeck_coefficient_with_scattering_by_density_of_states_microvolt_per_K": {"900 K": -559}, "undoped_conductivity_over_relaxation_time_1e18_per_ohm_m_s": {"900 K": 0.025}, "undoped_carriers_of_each_sign_per_cm3": {"900 K": 4e+17}, "fermi_level_above_the_conduction_band_bottom_eV": {"300 K": [-0.05, 0.02, 0.17, null], "600 K": [-0.16, -0.03, 0.16, null], "900 K": [-0.27, -0.1, 0.14, null]}, "conductivity_mass_in_electron_masses": {"300 K": [0.44, 0.44, 0.46, null], "600 K": [0.45, 0.45, 0.47, null], "900 K": [0.46, 0.46, 0.47, null]}, "seebeck_mass_in_electron_masses": {"300 K": [0.43, 0.44, 0.44, null], "600 K": [0.44, 0.44, 0.44, null], "900 K": [0.44, 0.44, 0.44, null]}, "highest_power_factor_over_relaxation_time_1e10_W_per_m_K2_s": {"300 K": 2.8, "600 K": 7.6, "900 K": 14}, "doping_at_that_power_factor_per_cm3": {"300 K": 3e+19, "600 K": 7e+19, "900 K": 1e+20}, "seebeck_coefficient_at_that_power_factor_microvolt_per_K": {"300 K": -129, "600 K": -135, "900 K": -134}, "gap_of_these_bands_eV": 1.18}, "ground_state": {"method": "r²SCAN", "program": "dft", "energy_above_hull_meV_per_atom": 4, "magnetic_order": "none"}, "notes_on_the_results": {"notes": ["The bands are r²SCAN's, corrected by a fit to HSE06's own levels at 52 k-points. Near the edges the fit misses a point that is left out of it by about 16 meV, on average.", "The bands have a gap of 1.18 eV, against next to no gap or overlap in r²SCAN with spin–orbit coupling. HSE06 places f bands only roughly, so these results would be unreliable if the narrow f bands of Yb lay near a band edge, which this calculation doesn't tell.", "Within 0.3 eV of their bottom, the conduction bands have minima at Γ (one valley). Near the valence band's top the fit misses one of HSE06's own levels by 45 meV.", "If the real crystal has a gap, even HSE06 may leave it too narrow or closed, since the structure was relaxed without one, which can move the bonds that set it.", "The undoped crystal's own electrons and holes change the coefficient by 10 μV/K or more up to 10¹⁸ per cm³ at 900 K, and the second set's often at heavier doping and lower temperature too. Those values hang on the gap, and on giving electrons and holes the same relaxation time.", "The undoped values hang on the gap, and the coefficient above all on the assumption that electrons and holes have the same relaxation time. At 900 K the coefficient can be tens of μV/K off, since the sums count no state over 18 kT from the Fermi level. At 300 and 600 K the gap is too wide for the sums to give them.", "A null Seebeck coefficient at one doping is where the Fermi level would lie over 0.5 eV beyond the gap, which wasn't calculated.", "The remaining notes are on the crystal's structure and ground state.", "r²SCAN puts ytterbium's filled 4f states too high, which often closes a gap. In that functional the crystal's electrons nearly fill whole bands, so the real one may well be a semiconductor.", "Spin–orbit coupling takes the ground state's density of states at the Fermi level from 0.28 to 0.00 per eV per atom."]}, "run_times": {"this_property": ["r²SCAN+SOC single point with band energies, 3 runs (5 atoms, 9×9×9 k-mesh): from 13 s (bands at 10 k-points) to 19 s (bands at 6 k-points) on 4 vCPUs, summing to 49 s.", "r²SCAN+SOC single point with band energies, 3 runs (5 atoms, 9×9×9 k-mesh): from 8 s (bands at 46 k-points) to 10 s (bands at 109 k-points) on 16 vCPUs (AMD EPYC), summing to 28 s.", "Gaussian-process model of a hybrid's correction to the bands, 4 runs: 1 to 2 s each on 4 vCPUs (Intel Xeon), summing to 6 s.", "HSE06+SOC single point with band energies, 3 runs (5 atoms, 5×5×5 k-mesh, light settings): from 3.7 min (bands at 12 k-points) to 5.8 min (bands at 18 k-points) on 16 vCPUs (AMD EPYC), summing to 14 min.", "BoltzTraP2, band interpolation and Boltzmann transport (5 atoms, 8 bands, 44 irreducible k-points): 4 s on 4 vCPUs (Intel Xeon).", "BoltzTraP2, band interpolation and search for valleys (5 atoms, 8 bands, 44 irreducible k-points): 2 s on 4 vCPUs (Intel Xeon).", "Together these used 3.8 vCPU-hours."]}}